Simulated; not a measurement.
{"formula": "SnV3S6", "space_group": "P6_3/mcm", "property": "electric field gradients and quadrupole couplings", "method": {"name": "r²SCAN", "program": "dft", "known_error": "In our tests on 74 crystals, none a known magnet or with a U, 83 quadrupole couplings lay typically 10% from the measured ones, but small ones can be far off, and in four salts with nearly degenerate d orbitals Fe's Mössbauer splittings were mostly 1.6 to 3 times too large."}, "notes": ["The gradients are for atoms at rest. Vzz is the tensor's principal value of largest size. A coupling is the size of eQVzz/h, for the isotope's tabulated quadrupole moment Q (Stone, IAEA, INDC(NDS)-0833, 2021). A site's number counts its element's sites in the structure's order.", "Spin–orbit coupling is left out, which can move the gradients at and beside Sn. In our tests it moved some heavy elements' by next to nothing, and Bi's in Bi₂Se₃ by over half.", "The gradients are those of the magnetic state, whose order, uneven filling of the orbitals or slight distortion can give a site a gradient or an asymmetry that the structure's symmetry forbids. Where it makes a site's atoms differ, the largest is given. An NQR line leaves out the hyperfine field of that order, which would split it.", "The remaining notes are on the crystal's structure and ground state.", "r²SCAN can choose the wrong magnetic order, or give one to a crystal that really has none."], "caution": "Some of these results are doubtful; see the notes after them.", "structure": {"cell": {"a": 5.64, "c": 14.331}, "sites": [["Sn", "2b", 0, 0, 0], ["V", "2a", 0, 0, 0.25], ["V", "4c", "1/3", "2/3", 0.25], ["S", "12k", 0.3325, 0, 0.1485]], "relaxed_in": "r²SCAN", "starting_structure": "a guess, made by putting other elements into another crystal's structure, and relaxing or resizing it with learned potentials"}, "values": {"sites": {"Sn": {"Vzz_1e21_V_per_m2": -2.61, "asymmetry": 0.15}, "V1": {"Vzz_1e21_V_per_m2": -4.8, "asymmetry": 0.53, "Vzz_axis": "along c", "isotope": "51V", "quadrupole_coupling_size_MHz": 6.04, "highest_NQR_line_MHz": 1.25}, "V2": {"Vzz_1e21_V_per_m2": -3.49, "asymmetry": 0.96, "Vzz_axis": "along c", "isotope": "51V", "quadrupole_coupling_size_MHz": 4.39, "highest_NQR_line_MHz": 0.848}, "S": {"Vzz_1e21_V_per_m2": 2.57, "asymmetry": 0.89, "isotope": "33S", "quadrupole_coupling_size_MHz": 4.31, "highest_NQR_line_MHz": 2.42}}}, "ground_state": {"method": "r²SCAN", "program": "dft", "energy_above_hull_meV_per_atom": 75, "magnetic_order": "antiferromagnetic"}, "notes_on_the_results": {"notes": ["By Löwdin's projections, V1's d orbitals hold 3.83 electrons, and dxy + dx²−y² − (dxz + dyz)/2 − dz² is −0.11, with z along the axis of Vzz; V2's d orbitals hold 3.85 electrons, and dxy + dx²−y² − (dxz + dyz)/2 − dz² is −0.04, with z along the axis of Vzz. These counts move charge from anions to cations, so they compare only between sites with like neighbours, and to about 0.03 electron. A positive imbalance makes Vzz more positive, but uneven p orbitals, which aren't counted, often outweigh it.", "Where the asymmetry is near 1, Vzz's sign and axis say little.", "The remaining notes are on the crystal's structure and ground state.", "In its magnetic order, a distortion shifts atoms by up to 0.02 Å, which is averaged out in the structure that is given.", "Calculated moments can open a gap as narrow as this crystal's in one that is really a metal, as r²SCAN's do in TaSe₂, though a real gap may also be wider."]}, "run_times": {"this_property": ["r²SCAN single point with electric field gradients, 2 runs (40 atoms, spin-polarised): 1.9 min (60 k-points) and 3.5 min (144 k-points) on 16 vCPUs (Intel Xeon).", "r²SCAN single point (40 atoms, 200 k-points, spin-polarised): 7.8 min on 16 vCPUs (Intel Xeon).", "Together these used 3.5 vCPU-hours."]}}